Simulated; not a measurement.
{"formula": "Tl4AcNp3O12", "space_group": "Im-3m", "property": "refractive index and optical absorption", "method": {"name": "r²SCAN by independent particles, moved to HSE06's gap, without excitons, local fields, phonons or spin–orbit coupling", "program": "dft", "known_error": "In our test on PbTe, whose gap spin–orbit coupling nearly closes, this method falsely made it a solar cell of 28% efficiency."}, "notes": ["Spin–orbit coupling, which is left out, splits a partly filled f shell, and may change the gap and this spectrum markedly.", "The onsets share the error of HSE06's gap. We have no test on such magnets, and in our tests on four magnetic dioxides of actinides HSE06 missed the measured gap by 0.3 eV on average.", "The remaining notes are on the crystal's structure and ground state.", "A partly filled 5f shell has several states in r²SCAN, and a calculation can end in one that is up to 0.1 eV per atom above the lowest, with another gap and another ranking of the magnetic orders.", "The ground state's moments on neptunium are the spins alone, without the orbital moments that spin–orbit coupling brings. The real moments on neptunium, and their order, may be quite different, or they may vanish.", "r²SCAN puts the filled 5f levels of neptunium too high and the empty ones too low, so the real gap may be much wider than r²SCAN's, as it was by 1.5 to 2 eV in our tests of three dioxides.", "The ground state's band edges weren't searched for again with spin–orbit coupling, so its gap with that may be too wide. The ground state's two gaps alone don't show whether spin–orbit coupling has inverted the bands.", "With spin–orbit coupling a gap in r²SCAN is usually too narrow, unless the bands are inverted, so it needn't be nearer the real one than the gap without.", "r²SCAN can choose the wrong magnetic order, or give one to a crystal that really has none."], "caution": "Some of these results are doubtful; see the notes after them.", "structure": {"cell": {"a": 8.783}, "sites": [["Tl", "8c", 0.25, 0.25, 0.25], ["Ac", "2a", 0, 0, 0], ["Np", "6b", 0, 0.5, 0.5], ["O", "12d", 0.25, 0, 0.5], ["O", "12e", 0.2775, 0, 0]], "relaxed_in": "r²SCAN", "starting_structure": "a calculated one from the Alexandria database"}, "values": {"refractive_index_at_long_wavelengths": 2.22, "electronic_permittivity": 4.93, "refractive_index_at_589_nm": 2.3, "abbe_number": 17, "onset_of_direct_absorption_at_1_per_μm_eV": 2.87, "onset_above_band_gap_eV": 0.1, "onset_of_direct_absorption_at_10_per_μm_eV": 3.15, "direct_absorption_at_589_nm_per_μm": 0, "efficiency_of_an_ideal_solar_cell_0.5_μm_thick_by_direct_absorption_percent": 4.9}, "ground_state": {"method": "r²SCAN", "program": "dft", "energy_above_hull_meV_per_atom": 43, "magnetic_order": "antiferromagnetic", "kind_of_order_is_decided_in_this_method": false}, "notes_on_the_results": {"notes": ["Spin–orbit coupling takes much of r²SCAN's gap, so this spectrum, which lacks it, may be far from the real one.", "Every transition is moved up by 2.16 eV, which makes the least direct gap 2.79 eV, as in HSE06. The band gap in HSE06 is 2.76 eV, and without phonons nothing is absorbed between the two. The calculated cell, of 40 atoms, is nearly 8 copies of a smaller one, whose bands it folds together, so the least direct gap here may be an indirect gap of that smaller cell.", "The transition across r²SCAN's least direct gap is forbidden or nearly so: its Kane energy 2|p|²/m is under 0.01 eV. The first transition at that point whose mean Kane energy is 1 eV or more lies 2.39 eV higher.", "Some polarisation reaches 1 per μm at 2.82 eV, and at 3.10 eV all of them do, a spread of 0.28 eV. In between, the strongest absorption falls back to 1.2 per μm, at 2.96 eV.", "Up to 10 eV, the mean ε₂, smoothed by 0.1 eV, has peaks of 1.4 at 3.2 eV, 3.7 at 5.1 eV and 7.8 at 8.2 eV.", "Sunlight (AM1.5G) offers 3.4 mA/cm² above the band gap of 2.76 eV, of which a film 500 nm thick on a mirror, with no reflection at its front, absorbs 2.2. With only the radiative loss of a perfect absorber with that gap, a film's efficiency would be 4.9%. That is as uncertain as the absorption near the edge.", "The shift exceeds the gap that it corrects, so the strength of the absorption near the edge is uncertain. Where that absorption is strong, the index is uncertain too, even at long wavelengths. In a magnet one shift for all transitions is crude, and those within an ion's own shell, which colour many such crystals, are missing. Its magnetic order, with its orbitals, has less symmetry than the given structure, and so adds to any difference between polarisations. Domains, or warmth, would average that part out. With Tl and Np, spin–orbit coupling could lower the edge by anything from almost nothing to about 1.2 eV, and no value from this spectrum is corrected for that. If p, d or f levels of Tl and Np form a band edge, spin–orbit coupling mixes them, which can brighten a weak or forbidden transition, though not one that parity forbids, and can shrink the spread between polarisations. r²SCAN misplaces the f levels of Np, so the transitions from or to them are unreliable.", "The order of its spins splits polarisations that the given structure makes alike, so the spread of the onsets is unsure, and the birefringence may owe something to that order.", "The remaining notes are on the crystal's structure and ground state.", "The magnetic order is undecided, since the lowest states are too close to rank with confidence.", "The gap depends on the order: in r²SCAN and on the same k-points, another state, with a net moment of 2.0 μB per formula unit, has a gap that is 0.13 eV narrower.", "In its magnetic order, a distortion shifts atoms by up to 0.09 Å, which is averaged out in the structure that is given."]}, "run_times": {"this_property": ["HSE06 single point, 2 runs (40 atoms, 8 k-points, spin-polarised): 7.7 to 13 min each on 32 vCPUs (Intel Xeon).", "PBEsol+U single point, 2 runs (40 atoms, 4 k-points, spin-polarised): 54 to 60 s each on 4 vCPUs (Intel Xeon).", "PBEsol+U search for the lowest filling of the orbitals (40 atoms, 4 k-points, spin-polarised, light settings): 4.7 min on 16 vCPUs (Intel Xeon).", "r²SCAN single point with independent-particle optics, 2 runs (40 atoms, 75 k-points, spin-polarised): 1.8 min (1 k-point for the optics, 149 empty bands) and 82 min (232 empty bands, k·p interpolation between the k-points) on 16 vCPUs.", "Together these used 35 vCPU-hours."]}}